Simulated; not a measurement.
{"formula": "LaAg8In3", "space_group": "P3m1", "property": "relaxed structure and formation energy", "method": {"name": "r²SCAN", "program": "dft", "known_error": "On alloys and other crystals with few anions or none in our tests, it missed measured formation enthalpies by 0.05 eV per atom and volumes by 1.5% on average. Its competing phases and elements may have used any of our builds. Put on one zero, their energies agreed within 0.13 meV per atom in nine of ten, but about one magnetic run in fifty ended in another state."}, "notes": ["A learned potential took the relaxation's first steps, and DFT finished it. No distortion of lower symmetry was looked for, except any that an order of spins or orbitals brings, so the crystal may be unstable against one.", "The hull is built from a list of measured and predicted phases of these elements, in the same method. Most of those were relaxed by a learned potential and then loosely by DFT, which in a few left the potential's cell as it was.", "In our tests the cohesive energies of 22 transition metals missed by 0.4 eV per atom on average, and a compound carries its elements' errors in proportion.", "The states at the Fermi level are averaged over about 0.1 eV.", "A label such as Ag1 counts that element's sites, in the structure's order.", "The formation energy is relative to double hcp La, fcc Ag and tetragonal In.", "Our list of phases has no other structure of this formula, so none was compared."], "structure": {"cell": {"a": 5.603, "c": 9.114}, "sites": [["La", "1a", 0, 0, 0], ["Ag", "1b", "1/3", "2/3", 0.0731], ["Ag", "1b", "1/3", "2/3", 0.5698], ["Ag", "3d", 0.1639, 0.8361, 0.3247], ["Ag", "3d", 0.5027, 0.4973, 0.8136], ["In", "1a", 0, 0, 0.6192], ["In", "1c", "2/3", "1/3", 0.1446], ["In", "1c", "2/3", "1/3", 0.5121]], "relaxed_in": "r²SCAN", "before_relaxation": {"source": "a calculated one from the Alexandria database", "space_group": "P3m1", "cell": {"a": 5.616, "c": 9.37}, "sites": [["La", "1a", 0, 0, 0], ["Ag", "1b", "1/3", "2/3", 0.0705], ["Ag", "1b", "1/3", "2/3", 0.567], ["Ag", "3d", 0.1643, 0.8357, 0.3203], ["Ag", "3d", 0.5023, 0.4977, 0.8122], ["In", "1a", 0, 0, 0.6264], ["In", "1c", "2/3", "1/3", 0.1374], ["In", "1c", "2/3", "1/3", 0.5028]]}}, "values": {"formation_energy_eV_per_atom": -0.108, "energy_above_hull_meV_per_atom": 91, "cohesive_energy_eV_per_atom": 2.95, "band_gap_eV": 0.0, "states_at_fermi_level_per_eV_per_atom": 0.27, "unenhanced_sommerfeld_coefficient_mJ_per_K2_per_mol_of_atoms": 0.64, "density_g_per_cm3": 9.02, "volume_Å3_per_atom": 20.65, "magnetic_order": "none", "dimensions_of_bonding": 3, "is_polar": true, "nearest_neighbours_Å": {"Ag–Ag": 2.75, "Ag–In": 3.12, "La–Ag": 3.28}, "neighbours": {"La": "12 Ag (6 at 3.28, 3 at 3.30 and 3 at 3.36 Å) and 4 In (1 at 3.47 and 3 at 3.49 Å)", "Ag1": "6 Ag (3 at 2.82 and 3 at 2.88 Å), 3 In at 3.30 Å and 3 La at 3.30 Å [icosahedron]", "Ag2": "6 Ag (3 at 2.76 and 3 at 2.77 Å) and 6 In (3 at 3.27 and 3 at 3.28 Å) [icosahedron]", "Ag3": "6 Ag at 2.75 to 2.85 Å, 5 In (1 at 3.12, 2 at 3.25 and 2 at 3.28 Å) and 1 La at 3.36 Å [icosahedron]", "Ag4": "6 Ag (3 at 2.76, 2 at 2.85 and 1 at 2.88 Å), 4 In (1 at 3.18, 2 at 3.31 and 1 at 3.41 Å) and 2 La at 3.28 Å [icosahedron]", "In1": "12 Ag (3 at 3.12, 3 at 3.27 and 6 at 3.31 Å), 3 In at 3.38 Å and 1 La at 3.47 Å", "In2": "12 Ag (6 at 3.25, 3 at 3.30 and 3 at 3.41 Å), 1 In at 3.35 Å and 3 La at 3.49 Å", "In3": "12 Ag (3 at 3.18 and 9 at 3.28 Å) and 4 In (1 at 3.35 and 3 at 3.38 Å)"}, "lowest_mixture_of_other_formulas": [{"formula": "Ag", "share_of_atoms": 0.646}, {"formula": "La4AgIn12", "space_group": "Im-3m", "share_of_atoms": 0.354, "formation_energy_eV_per_atom": -0.562, "structure_is_from": "Alexandria"}], "energy_above_that_mixture_meV_per_atom": 91}, "notes_on_the_results": {"notes": ["No lower state came from starting with parallel spins."]}, "run_times": {"relaxation_and_ground_state": ["The learned potential PET-MAD, first guess at the structure, which DFT may not use (12 atoms): 14 s on 4 vCPUs (AMD EPYC).", "r²SCAN single point, 5 runs (12 atoms): from 10 s (196 k-points, light settings) to 28 s (450 k-points) on 4 vCPUs (AMD EPYC), summing to 93 s.", "r²SCAN relaxation, 2 runs (12 atoms, 5 steps): 16 s (450 k-points) and 18 s (196 k-points) on 16 vCPUs.", "r²SCAN single point with band energies (12 atoms, 240 k-points, bands at 117 k-points): 14 s on 16 vCPUs (AMD EPYC).", "Together these used 20 vCPU-minutes."]}}